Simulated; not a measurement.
{"formula": "Rb(H2SeO3)(HSeO3)", "space_group": "P2_12_12_1", "property": "a calculation that gave no result", "of": "relaxed structure and ground state", "method": {"name": "HSE06", "program": "VASP 6.6.1", "in_general": "The crystal is relaxed with density functional theory in VASP, a plane-wave PAW code, using HSE06, a hybrid functional with a quarter of exact exchange at short range, with spin. DFT starts from a learned potential's guess (PET-MAD or PET-OMat) where that lies near the starting structure, and from the starting structure too where the guess goes far. A few collinear magnetic orders are tried wherever a moment survives, and the relaxation keeps the starting symmetry unless such an order lowers it. All this is at 0 K, for perfectly ordered crystals, without zero-point energy, spin–orbit coupling, a Hubbard U or long-range dispersion forces. VASP gives the energies, forces and stresses, and our own optimiser moves the atoms and the cell, with the stress corrected for the finite cutoff."}, "notes": ["Its times may leave out other runs that it had begun."], "structure": {"relaxed_in": null, "starting_structure": "a measured one from the Crystallography Open Database", "before_relaxation": {"space_group": "P2_12_12_1", "cell": {"a": 5.899, "b": 6.243, "c": 17.909}, "sites": [["Rb", "4a", 0.0121, 0.0163, 0.3322], ["H", "4a", 0.0215, 0.252, 0.7205], ["H", "4a", 0.1486, 0.0346, 0.1354], ["H", "4a", 0.232, 0.7093, 0.5114], ["Se", "4a", 0.0191, 0.9187, 0.9914], ["Se", "4a", 0.0337, 0.4536, 0.855], ["O", "4a", 0.027, 0.4393, 0.4147], ["O", "4a", 0.0588, 0.7203, 0.8285], ["O", "4a", 0.1729, 0.3248, 0.7889], ["O", "4a", 0.2067, 0.5674, 0.5417], ["O", "4a", 0.2417, 0.9059, 0.6752], ["O", "4a", 0.2425, 0.0708, 0.9733]]}}, "notes_on_the_results": {"notes": ["The electrons did not reach self-consistency."]}, "run_times": {"this_calculation": ["The learned potential PET-MAD, first guess at the structure, which DFT may not use (48 atoms): 28 s on 4 vCPUs (AMD EPYC).", "VASP, r²SCAN single point, with its SCF unconverged, 2 runs (48 atoms, 9 k-points, spin-polarised, light settings): 3.0 to 3.3 h each on 4 vCPUs (AMD EPYC).", "VASP, check of an input that wasn't run, unfinished: 2 s on 4 vCPUs (AMD EPYC).", "Together these used 25 vCPU-hours."]}}